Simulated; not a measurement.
{"formula": "CaSi2B2O8", "space_group": "Pnma", "property": "phonon spectrum", "method": {"name": "harmonic phonons by finite displacements in r²SCAN", "program": "The DFT code for the forces and phonopy 4.13 for the interpolation, with our own scripts for the force constants and sums", "known_error": "In our tests of r²SCAN on insulators without moments, the highest optical frequency at Γ, without any longitudinal shift, was typically 1.3% from the measured one (91 crystals) and the entropy at 298 K 1.2% (62), with nine in ten within about 6 and 4%, but one soft polar mode was 30% too low."}, "notes": ["The force constants are from frozen waves at 8 distinct wavevectors, on a superlattice that is at least 15 Å across.", "The LO–TO splitting is from Born charges and ε∞ found by perturbation theory with r²SCAN.", "The optical frequencies at Γ are without the shift of the longitudinal modes.", "The sums over the modes are given whether or not the crystal survives to each temperature, and leave out anharmonicity and thermal expansion.", "An instability between the calculated wavevectors could be missed, as could a weak one to a uniform strain.", "The Debye temperature is that of a Debye spectrum with the same mean frequency, and can lie far from the usual one, which rests on the sound waves.", "The dispersion's lines are in the reciprocal axes of the conventional cell, and run from Γ up to the wave that doubles the primitive cell. A point with * is interpolated, which is least sure for the lowest branches, and can make a real mode imaginary. At ζ = 0 the longitudinal modes have their shift for that direction. Only the lowest and the highest modes are listed, and … stands for the rest.", "Wavevectors q are in the reciprocal axes of the conventional cell.", "The remaining notes are on the crystal's structure and ground state.", "The gap in r²SCAN is typically 20 to 30% too narrow, by our tests."], "structure": {"cell": {"a": 8.038, "b": 7.734, "c": 8.773}, "sites": [["Ca", "4c", 0.1146, 0.25, 0.0769], ["Si", "8d", 0.0531, 0.0556, 0.6925], ["B", "8d", 0.2418, 0.0794, 0.4195], ["O", "4c", 0.3168, 0.25, 0.4288], ["O", "4c", 0.4859, 0.25, 0.8366], ["O", "8d", 0.1009, 0.0786, 0.3142], ["O", "8d", 0.126, 0.0423, 0.865], ["O", "8d", 0.1935, 0.0035, 0.5681]], "relaxed_in": "r²SCAN", "starting_structure": "a measured one from the Crystallography Open Database"}, "values": {"has_imaginary_modes": false, "highest_frequency_cm-1": 1214, "optical_frequencies_at_gamma_cm-1": [101, 113, 124, 127, 132, 138, 149, 149, 159, 164, 165, 165, 167, 181, 181, 186, 189, 189, 192, 194, 201, 202, 205, 206, 208, 215, 223, 228, 232, 246, 258, 261, 266, 279, 279, 281, 289, 296, 302, 305, 310, 313, 325, 325, 328, 329, 332, 334, 347, 352, 358, 377, 385, 388, 393, 407, 411, 414, 423, 426, 427, 429, 430, 439, 451, 454, 457, 459, 464, 474, 479, 485, 515, 520, 526, 545, 554, 558, 561, 570, 580, 585, 602, 609, 613, 615, 618, 624, 627, 628, 636, 651, 664, 674, 696, 702, 716, 727, 750, 750, 773, 778, 816, 862, 866, 869, 872, 876, 877, 886, 898, 905, 916, 917, 922, 927, 931, 933, 946, 949, 949, 954, 959, 961, 966, 974, 974, 977, 985, 990, 1000, 1005, 1010, 1013, 1015, 1028, 1029, 1042, 1045, 1082, 1085, 1099, 1103, 1111, 1116, 1116, 1121, 1124, 1127, 1128, 1135, 1154, 1177], "highest_longitudinal_frequency_at_gamma_cm-1": 1214, "frequencies_at_zone_boundary_cm-1": {"q = (0, 1/2, 0)": [82, 82, 98, 98, 116, 116, 127, 127, 136, 136, 150, 150, 167, 167, 178, 178, 180, 180, 182, 182, 188, 188, 202, 202, 206, 206, 215, 215, 231, 231, 235, 235, 253, 253, 259, 259, 259, 259, 268, 268, 289, 289, 311, 311, 314, 314, 320, 320, 351, 351, 356, 356, 364, 364, 369, 369, 388, 388, 398, 398, 410, 410, 425, 425, 432, 432, 460, 460, 466, 466, 477, 477, 498, 498, 503, 503, 522, 522, 531, 531, 565, 565, 571, 571, 587, 587, 601, 601, 605, 605, 625, 625, 636, 636, 652, 652, 690, 690, 732, 732, 745, 745, 745, 745, 838, 838, 838, 838, 876, 876, 890, 890, 907, 907, 909, 909, 919, 919, 922, 922, 939, 939, 945, 945, 953, 953, 964, 964, 982, 982, 991, 991, 993, 993, 999, 999, 1008, 1008, 1026, 1026, 1066, 1066, 1076, 1076, 1106, 1106, 1110, 1110, 1122, 1122, 1141, 1141, 1153, 1153, 1194, 1194], "q = (0, 0, 1/2)": [85, 85, 93, 93, 124, 124, 143, 143, 143, 143, 151, 151, 159, 159, 172, 172, 174, 174, 180, 180, 191, 191, 206, 206, 208, 208, 211, 211, 213, 213, 238, 238, 240, 240, 257, 257, 268, 268, 272, 272, 292, 292, 310, 310, 313, 313, 317, 317, 349, 349, 350, 350, 362, 362, 385, 385, 396, 396, 406, 406, 419, 419, 426, 426, 440, 440, 443, 443, 459, 459, 464, 464, 476, 476, 500, 500, 538, 538, 543, 543, 563, 563, 563, 563, 589, 589, 605, 605, 621, 621, 626, 626, 633, 633, 662, 662, 680, 680, 718, 718, 727, 727, 771, 771, 818, 818, 844, 844, 874, 874, 877, 877, 901, 901, 918, 918, 921, 921, 929, 929, 940, 940, 949, 949, 959, 959, 975, 975, 977, 977, 984, 984, 1000, 1000, 1004, 1004, 1015, 1015, 1034, 1034, 1073, 1073, 1076, 1076, 1108, 1108, 1111, 1111, 1119, 1119, 1126, 1126, 1152, 1152, 1180, 1180], "q = (1/2, 0, 0)": [91, 91, 101, 101, 120, 120, 133, 133, 133, 133, 146, 146, 169, 169, 177, 177, 178, 178, 182, 182, 187, 187, 190, 190, 198, 198, 206, 206, 213, 213, 231, 231, 251, 251, 256, 256, 280, 280, 283, 283, 291, 291, 298, 298, 313, 313, 320, 320, 346, 346, 354, 354, 376, 376, 380, 380, 392, 392, 420, 420, 424, 424, 431, 431, 436, 436, 444, 444, 452, 452, 453, 453, 466, 466, 502, 502, 533, 533, 533, 533, 562, 562, 580, 580, 588, 588, 609, 609, 618, 618, 627, 627, 628, 628, 675, 675, 689, 689, 716, 716, 717, 717, 772, 772, 795, 795, 869, 869, 873, 873, 880, 880, 897, 897, 909, 909, 918, 918, 926, 926, 941, 941, 945, 945, 961, 961, 972, 972, 973, 973, 1000, 1000, 1001, 1001, 1006, 1006, 1017, 1017, 1039, 1039, 1061, 1061, 1067, 1067, 1099, 1099, 1117, 1117, 1120, 1120, 1125, 1125, 1145, 1145, 1199, 1199], "q = (1/2, 0, 1/2)": [106, 106, 113, 113, 118, 118, 134, 134, 138, 138, 144, 144, 156, 156, 169, 169, 176, 176, 183, 183, 192, 192, 200, 200, 204, 204, 214, 214, 217, 217, 225, 225, 229, 229, 250, 250, 273, 273, 291, 291, 297, 297, 309, 309, 314, 314, 322, 322, 354, 354, 354, 354, 365, 365, 371, 371, 391, 391, 402, 402, 415, 415, 430, 430, 448, 448, 448, 448, 451, 451, 465, 465, 471, 471, 490, 490, 548, 548, 551, 551, 552, 552, 558, 558, 592, 592, 607, 607, 617, 617, 625, 625, 632, 632, 675, 675, 688, 688, 715, 715, 716, 716, 772, 772, 824, 824, 834, 834, 885, 885, 887, 887, 891, 891, 909, 909, 924, 924, 930, 930, 941, 941, 942, 942, 960, 960, 973, 973, 990, 990, 998, 998, 998, 998, 1003, 1003, 1012, 1012, 1014, 1014, 1074, 1074, 1077, 1077, 1091, 1091, 1096, 1096, 1130, 1130, 1137, 1137, 1145, 1145, 1196, 1196], "q = (1/2, 1/2, 0)": [106, 106, 106, 106, 132, 132, 132, 132, 146, 146, 146, 146, 168, 168, 168, 168, 175, 175, 175, 175, 191, 191, 191, 191, 206, 206, 206, 206, 227, 227, 227, 227, 249, 249, 249, 249, 269, 269, 269, 269, 290, 290, 290, 290, 324, 324, 324, 324, 351, 351, 351, 351, 375, 375, 375, 375, 398, 398, 398, 398, 427, 427, 427, 427, 440, 440, 440, 440, 472, 472, 472, 472, 492, 492, 492, 492, 526, 526, 526, 526, 565, 565, 565, 565, 591, 591, 591, 591, 617, 617, 617, 617, 647, 647, 647, 647, 712, 712, 712, 712, 746, 746, 746, 746, 839, 839, 839, 839, 883, 883, 883, 883, 909, 909, 909, 909, 928, 928, 928, 928, 939, 939, 939, 939, 956, 956, 956, 956, 984, 984, 984, 984, 992, 992, 992, 992, 1022, 1022, 1022, 1022, 1078, 1078, 1078, 1078, 1093, 1093, 1093, 1093, 1128, 1128, 1128, 1128, 1182, 1182, 1182, 1182], "q = (0, 1/2, 1/2)": [107, 107, 121, 121, 125, 125, 134, 134, 150, 150, 151, 151, 163, 163, 167, 167, 183, 183, 186, 186, 201, 201, 203, 203, 207, 207, 209, 209, 212, 212, 221, 221, 246, 246, 252, 252, 257, 257, 278, 278, 280, 280, 288, 288, 306, 306, 334, 334, 340, 340, 355, 355, 377, 377, 380, 380, 400, 400, 404, 404, 422, 422, 426, 426, 433, 433, 441, 441, 468, 468, 470, 470, 494, 494, 513, 513, 528, 528, 536, 536, 556, 556, 564, 564, 592, 592, 593, 593, 603, 603, 623, 623, 636, 636, 642, 642, 694, 694, 739, 739, 742, 742, 750, 750, 840, 840, 858, 858, 872, 872, 877, 877, 901, 901, 905, 905, 931, 931, 936, 936, 938, 938, 941, 941, 956, 956, 960, 960, 976, 976, 989, 989, 997, 997, 998, 998, 1011, 1011, 1021, 1021, 1065, 1065, 1081, 1081, 1108, 1108, 1111, 1111, 1120, 1120, 1138, 1138, 1148, 1148, 1198, 1198], "q = (1/2, 1/2, 1/2)": [113, 113, 113, 113, 134, 134, 134, 134, 155, 155, 155, 155, 162, 162, 162, 162, 174, 174, 174, 174, 194, 194, 194, 194, 201, 201, 201, 201, 234, 234, 234, 234, 252, 252, 252, 252, 263, 263, 263, 263, 288, 288, 288, 288, 311, 311, 311, 311, 360, 360, 360, 360, 383, 383, 383, 383, 390, 390, 390, 390, 420, 420, 420, 420, 448, 448, 448, 448, 469, 469, 469, 469, 495, 495, 495, 495, 530, 530, 530, 530, 560, 560, 560, 560, 596, 596, 596, 596, 612, 612, 612, 612, 641, 641, 641, 641, 719, 719, 719, 719, 745, 745, 745, 745, 846, 846, 846, 846, 876, 876, 876, 876, 908, 908, 908, 908, 928, 928, 928, 928, 940, 940, 940, 940, 961, 961, 961, 961, 986, 986, 986, 986, 989, 989, 989, 989, 1020, 1020, 1020, 1020, 1076, 1076, 1076, 1076, 1098, 1098, 1098, 1098, 1121, 1121, 1121, 1121, 1185, 1185, 1185, 1185]}, "dispersion_cm-1": {"(ζ, 0, 0)": {"ζ = 0": [0, 0, 0, 101, 113, 124, 127, 136, 138, 149, 149, 159, 164, 165, 165, 167, 181, 181, "…", 1128, 1135, 1154, 1177, 1213], "ζ = 1/4*": [46, 56, 71, 102, 116, 129, 129, 130, 147, 147, 148, 155, 159, 163, 168, "…", 1132, 1134, 1152, 1185, 1209], "ζ = 1/2": [91, 91, 101, 101, 120, 120, 133, 133, 133, 133, 146, 146, 169, 169, 177, 177, 178, 178, 182, 182, 187, 187, 190, 190, 198, 198, 206, 206, 213, 213, "…", 1117, 1117, 1120, 1120, 1125, 1125, 1145, 1145, 1199, 1199]}, "(0, ζ, 0)": {"ζ = 0": [0, 0, 0, 105, 113, 124, 127, 132, 138, 149, 149, 159, 164, 165, 165, 167, 181, 181, "…", 1127, 1128, 1154, 1177, 1214], "ζ = 1/4*": [47, 50, 88, 103, 123, 128, 129, 131, 132, 136, 139, 148, 161, 168, 171, "…", 1133, 1137, 1170, 1171, 1209], "ζ = 1/2": [82, 82, 98, 98, 116, 116, 127, 127, 137, 137, 150, 150, 167, 167, 179, 179, 180, 180, 183, 183, 188, 188, 202, 202, 206, 206, 215, 215, 231, 231, "…", 1110, 1110, 1122, 1122, 1141, 1141, 1153, 1153, 1194, 1194]}, "(0, 0, ζ)": {"ζ = 0": [0, 0, 0, 101, 113, 124, 127, 132, 138, 149, 149, 159, 164, 165, 165, 167, 181, 181, "…", 1128, 1135, 1154, 1177, 1183], "ζ = 1/4*": [44, 51, 78, 110, 116, 126, 128, 133, 142, 145, 150, 152, 156, 160, 169, "…", 1127, 1145, 1154, 1177, 1182], "ζ = 1/2": [85, 85, 93, 93, 124, 124, 143, 143, 143, 143, 151, 151, 159, 159, 172, 172, 174, 174, 180, 180, 191, 191, 206, 206, 207, 207, 211, 211, 213, 213, "…", 1111, 1111, 1119, 1119, 1126, 1126, 1152, 1152, 1180, 1180]}}, "density_of_states": {"bin_width_cm-1": 100, "percent_of_modes": [1, 14, 12, 10, 11, 7, 7, 4, 6, 14, 7, 7, 0]}, "mean_frequency_cm-1": 584, "mean_frequency_by_element_cm-1": {"Ca": 192, "Si": 611, "B": 836, "O": 563}, "debye_temperature_of_the_mean_frequency_K": 1120, "widest_gap_cm-1": 0, "zero_point_energy_meV_per_atom": 108.6, "vibrational_free_energy_meV_per_atom": {"50 K": 109, "100 K": 108, "200 K": 103, "298 K": 93, "600 K": 36, "1000 K": -89}, "vibrational_entropy_J_per_K_mol_atoms": {"50 K": 0.4, "100 K": 2.2, "200 K": 7.1, "298 K": 11.9, "600 K": 24.2, "1000 K": 35.4}, "isochoric_heat_capacity_J_per_K_mol_atoms": {"50 K": 1.2, "100 K": 4.4, "200 K": 10.0, "298 K": 14.1, "600 K": 20.6, "1000 K": 23.2}, "isochoric_specific_heat_at_298_K_J_per_g_K": 0.744, "mean_on_site_force_constant_N_per_m": {"Ca": 102, "Si": 784, "B": 490, "O": 394}, "rms_displacement_along_one_axis_at_298_K_Å": {"Ca": 0.082, "Si": 0.059, "B": 0.067, "O": 0.079}, "rms_displacement_along_one_axis_at_0_K_Å": {"Ca": 0.049, "Si": 0.039, "B": 0.05, "O": 0.054}, "rms_displacement_by_axis_at_298_K_Å": {"Ca": {"a": 0.086, "b": 0.082, "c": 0.078}, "Si": {"a": 0.062, "b": 0.058, "c": 0.056}, "B": {"a": 0.067, "b": 0.067, "c": 0.067}, "O": {"a": 0.08, "b": 0.078, "c": 0.079}}}, "measured": ["The measured standard entropy is 11.95 J/(K·mol of atoms), at 298 K (assessed by Robie and Hemingway, U.S. Geological Survey Bulletin 2131, 1995).", "The measured highest Raman-active phonon that isn't an LO mode is 1175 cm⁻¹, by Raman scattering, on a natural single crystal (Huong et al., Gems & Gemology, 2017).", "A measured entropy includes any share of the spins and of the conduction electrons, and what expansion adds, which a value at a fixed volume leaves out.", "A measured frequency includes anharmonicity, which a harmonic one leaves out, and a mode that the measurement doesn't see can lie higher.", "Measured: Debye temperature 723 K (single crystal, from elastic constants, mean sound speed from measured single-crystal elastic constants).", "Measured: standard entropy 155.3 J/(mol K) (298.15 K, evaluated compilation)."], "ground_state": {"method": "r²SCAN", "program": "dft", "energy_above_hull_meV_per_atom": 0, "magnetic_order": "none"}, "notes_on_the_results": {"notes": ["The zone's boundary is listed only where a wave doubles the cell. The softest mode there has 60% of its kinetic energy on O, 19% on Si and 12% on Ca, and moves the atoms mostly along a. O moves furthest.", "The spectrum has no gap wider than 6 cm⁻¹."]}, "run_times": {"this_property": ["r²SCAN single point (52 atoms, 16 k-points): 39 s on 4 vCPUs (AMD EPYC).", "r²SCAN single point, 187 runs: from 12 s (52 atoms, 16 k-points) to 53 s (104 atoms, 2×2×2 k-mesh) on 16 vCPUs, summing to 71 min.", "r²SCAN DFPT permittivity and Born charges with their ground state (52 atoms, 3×3×3 k-mesh, further k-points of its own for the field's response): 20 s on 16 vCPUs (AMD EPYC).", "phonopy, phonon spectrum and thermal properties from given force constants (52 atoms): 11 s on 4 vCPUs (AMD EPYC).", "phonopy, phonon density of states from given force constants (52 atoms): 4 s on 4 vCPUs (AMD EPYC).", "phonopy, phonon dispersion from given force constants (52 atoms): 3 s on 4 vCPUs (AMD EPYC).", "Together these used 19 vCPU-hours."]}}